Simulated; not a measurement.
{"formula": "CdSnF6", "space_group": "R-3", "property": "point defect", "of": {"defect": "O on F's site"}, "method": {"name": "r²SCAN supercell at one k-point, searched from several starting structures in PBEsol, corrected for its size, and set against HSE06's band edges", "program": "VASP 6.6.1, with our DFT code for the band edges and the permittivity, and pydefect 0.10.1 for the correction", "known_error": "Twenty-four acceptors' levels were 0.26 eV from measured ones on average, and mostly too deep; formation energies were 0.5 eV off for Schottky and Frenkel pairs, nearly all in halides, and a like calculation of neutral oxygen vacancies was 0.8 eV off."}, "notes": ["Charges from +1 to −1 were calculated, in a supercell of 48 atoms whose images lie 9.5 Å apart. There, at one mean-value k-point, away from Γ, VASP relaxed eleven defect structures with PBEsol, and then, with r²SCAN, the best at each charge that the defect held. A relaxation stops, often at its first step in the second functional, once it is predicted to gain under 4 meV more in the first or 8 meV in the second, and that gain is counted. One that runs out of steps may have up to 50 meV left. The size correction (after Kumagai and Oba) uses a static permittivity of 5.4 to 6.0 by axis.", "Each charge's spin was chosen at a k-point that splits degenerate levels, and in PBEsol unless another came close there, so a higher one may be the true one. Only the nearest neighbours are listed, so longer bonds may be left out. HSE06 often makes so wide a gap too narrow, by a few tenths of an eV or, in the widest, by over 2 eV, so levels may lie further from one edge or both than is given, and one just inside the true gap may be missed. The edges' error also passes into the formation energies of charged states, and of those with a shallow or localised carrier.", "The remaining notes are on the crystal's structure and ground state.", "The gap of a halide in r²SCAN is typically 25 to 35% too narrow, by our tests."], "structure": {"cell": {"a": 5.287, "c": 14.849}, "sites": [["Cd", "3a", 0, 0, 0], ["Sn", "3b", 0, 0, 0.5], ["F", "18f", 0.0158, 0.3109, 0.5775]], "relaxed_in": "r²SCAN", "starting_structure": "a calculated one from the Materials Project"}, "values": {"host_band_gap_eV": 6.25, "stable_charges": [1, 0, -1], "transition_levels": [{"charges": "+1/0", "above_valence_band_eV": 1.74, "below_conduction_band_eV": 4.51}, {"charges": "0/-1", "above_valence_band_eV": 4.04, "below_conduction_band_eV": 2.22}], "formation_energy_with_fermi_level_at_valence_band_top_eV": {"+1": 0.45, "0": 2.19, "-1": 6.22}, "formation_energy_with_fermi_level_in_mid_gap_eV": 2.19, "growth_for_these_energies": {"favours_the_defect": "most", "chemical_potentials_from_elements_at_0_K_eV": {"O": -1.1, "F": -2.57}, "in_equilibrium_with": ["O₂ gas at 1000 K and 1 bar", "solid CdF₂ from the Materials Project", "solid SnO₂ from the Materials Project"]}, "unpaired_electrons": {"+1": 2, "0": 1, "-1": 0}, "capture_of_a_carrier": {"charge_before": -1, "captures": "hole", "zero_phonon_line_eV": 4.04, "relaxation_energy_eV": 1.38, "mean_phonon_energy_meV": 52, "huang_rhys_factor": 26.6, "classical_barrier_to_nonradiative_capture_eV": 1.27, "emission_peak_if_radiative_eV": 2.65, "emission_width_at_300_K_eV": 0.72}}, "ground_state": {"method": "r²SCAN", "program": "our DFT code", "energy_above_hull_meV_per_atom": 0, "magnetic_order": "none"}, "notes_on_the_results": {"notes": ["Aligned by the mean electrostatic potential, HSE06's valence-band top lies 1.00 eV below r²SCAN's, and its conduction-band bottom 0.38 eV above r²SCAN's, whose gap is 4.87 eV with the supercell's settings. These values leave out spin–orbit coupling, which hardly changes the ground state's gap. Unless it is said below, a deep level stays put while those edges move, so its depth changes by that edge's shift.", "At a charge of −1, it has 1 Sn at 1.90 Å and 1 Cd at 2.08 Å, where F had 1 Sn at 1.97 Å and 1 Cd at 2.23 Å, and lies 0.3 Å off the site. At a charge of 0, with one unpaired electron and 92% of the atoms' spin on one O, it has 1 Sn at 2.02 Å and 1 Cd at 2.21 Å, where F had 1 Sn at 1.97 Å and 1 Cd at 2.23 Å. At a charge of +1, with two unpaired electrons and 86% of the atoms' spin on one O, it has 1 Sn at 2.29 Å, 3 F at 2.41 to 2.78 Å and 1 Cd at 2.51 Å, where F had 1 Sn at 1.97 Å, 1 Cd at 2.23 Å and 1 F at 2.81 Å, and lies 0.4 Å off the site.", "At a charge of −1 the defect can capture a hole from the valence-band top, which frees 4.04 eV. The atoms then move, by 5.7 amu^½ Å in mass-weighted distance, and give 1.38 eV to phonons, so the emission peaks at 2.65 eV. Of that relaxation, 0.60 eV is the correction for the cell's size, mostly for the ions' polarisation beyond it. The motion and its forces are only those within the cell. By the forces that set off that motion, the phonons' mean energy is 52 meV, and so the Huang–Rhys factor is 27. That makes the band 0.63 eV wide at half its height in the cold, and 0.72 eV at 300 K. The two states' parabolas cross 1.3 eV up, which is the classical barrier to capture without light. Any error in HSE06's gap passes into these energies. Stiff modes rule the phonons' mean energy, so the Huang–Rhys factor is a lower bound. The hole is taken from its band's edge, though by this method it first traps itself in this crystal, by 1.47 eV, which would lower the zero-phonon line by as much. In our tests in GaN, this method's emission peaks were 0.15 to 0.9 eV too low.", "F₂ and O₂ are taken as no richer than at 1000 K and 1 bar, and all else is at 0 K. With the Fermi level less than 0.03 eV below the conduction-band bottom its energy is below zero, so it would form until it had pushed the Fermi level back."]}, "run_times": {"this_property": ["Our DFT code, r²SCAN single point (8 atoms, 98 k-points): 4 s on 4 vCPUs (AMD EPYC 9R45).", "Our DFT code, HSE06 single point with band energies (8 atoms, 50 k-points, bands at 1 k-point): 19 s on 16 vCPUs (AMD EPYC).", "Our DFT code, r²SCAN single point with band energies (8 atoms, 196 k-points, bands at 4 k-points): 7 s on 4 vCPUs (Intel Xeon).", "Our DFT code, r²SCAN DFPT Γ-point phonons, permittivity and Born charges with their ground state (8 atoms, 98 k-points, further k-points of its own for the field's response): 18 s on 16 vCPUs (AMD EPYC).", "pydefect, finite-size charge corrections, 11 runs: 2 to 3 s each on 4 vCPUs (AMD EPYC), summing to 30 s.", "Its runs, timed or not, include those on the perfect crystal, and any on an element, but not those behind its hull of competing phases."]}}